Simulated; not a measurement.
{"formula": "PbNb2F11", "space_group": "Ibam", "property": "plasma frequency and Fermi velocity", "method": {"name": "r²SCAN", "program": "The DFT code and BoltzTraP2 26.3.1", "known_error": "In our tests on 28 metals, its plasma frequencies missed the measured ones by 13% in the median and were mostly too high, most of all in the magnets Fe and FeSn, at 1.7 and 2.6 times the measured."}, "notes": ["BoltzTraP2 interpolated the bands from 593 irreducible k-points. The sums over the Fermi surface are at 300 K, without spin–orbit coupling. The plasma frequency is Drude's, unscreened. All electrons are taken to have one mean free path λ, which isn't calculated. Correlations that make electrons heavier are left out.", "These are the figures of the magnetic order that is given, and can change much with that order.", "The remaining notes are on the crystal's structure and ground state.", "Without a U, r²SCAN can turn an insulating oxide or halide with moments into a metal.", "r²SCAN can give a metal moments that are too large, or that the real one lacks, and can choose the wrong order."], "caution": "Some of these results are doubtful; see the notes after them.", "structure": {"cell": {"a": 7.693, "b": 10.041, "c": 11.391}, "sites": [["Pb", "4a", 0, 0, 0.25], ["Nb", "8j", 0.1308, 0.3206, 0], ["F", "4d", 0.5, 0, 0], ["F", "8j", 0.1347, 0.7175, 0], ["F", "16k", 0.0984, 0.1944, 0.1271], ["F", "16k", 0.2456, 0.0757, 0.3824]], "relaxed_in": "r²SCAN", "starting_structure": "a calculated one from the Alexandria database"}, "values": {"plasma_frequency_eV": 0.37, "rms_fermi_velocity_1e5_m_per_s": 1.06, "resistivity_times_mean_free_path_1e-16_ohm_m2": 404, "lowest_plasma_frequency_eV": 0.11, "highest_plasma_frequency_eV": 0.57, "resistivity_times_mean_free_path_along_best_axis_1e-16_ohm_m2": 180, "resistivity_times_mean_free_path_along_worst_axis_1e-16_ohm_m2": null, "spin_polarisation_of_current_percent": 100}, "ground_state": {"method": "r²SCAN", "program": "dft", "energy_above_hull_meV_per_atom": 35, "magnetic_order": "ferromagnetic", "kind_of_order_is_decided_in_this_method": false}, "notes_on_the_results": {"notes": ["The plasma frequency is 0.57 eV along b, 0.27 along a and 0.11 along c, with a root mean square of 0.37.", "The resistivity times λ is 180 × 10⁻¹⁶ Ω m² along b, 622 along a and 4000 along c, with a harmonic mean of 404. A product of over 999 isn't given as a value, since it is only rough, and the k-mesh's noise can make it far too low.", "The mean plasma frequency is 0.37 eV for the majority spin and 0.00 eV for the minority spin, which add in squares. In these sums the two spins have 0.07 and 0.00 states per eV and atom. With one relaxation time, the current's spin polarisation is 100%, in favour of the majority spin.", "A plasma frequency under 0.2 eV may be mostly the k-mesh's noise.", "In this method it has few carriers, whose number rests on a slight overlap of the bands, so these figures are only rough.", "The remaining notes are on the crystal's structure and ground state.", "The magnetic order is undecided, since the lowest states are too close to rank with confidence."]}, "run_times": {"this_property": ["r²SCAN single point with band energies, 7 runs (28 atoms, 256 k-points, spin-polarised): from 63 s (bands at 206 k-points) to 4.0 min (bands at 320 k-points) on 16 vCPUs, summing to 17 min.", "BoltzTraP2, band interpolation and Boltzmann transport, 4 runs (28 atoms, 6 bands): from 3 s (38 irreducible k-points) to 4 s (593 irreducible k-points) on 4 vCPUs (AMD EPYC), summing to 13 s.", "Together these used 4.7 vCPU-hours."]}}